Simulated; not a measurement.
{"material": "amorphous SiO₂/largely crystalline HfO₂ with an oxide layer of 50% Cs and 50% Sc", "family": "dipole layers between amorphous silica and largely crystalline hafnia", "design": {"dopant": "Cs", "codopant": "Sc", "share": 50}, "added_cations_1e14_per_cm2": {"Cs": 3.63, "Sc": 3.63}, "method": "Learned potentials made this structure. NEP89 quenched the two films, and PET-MAD relaxed them, and then, with every mass set to 25 u, melted the middle of the stack at 5000 K, held it at 3200 K for 4.5 ps, cooled it to 1400 K in 9 ps and then to 100 K, and relaxed it. r²SCAN at 500 eV (PAW, Γ point, dipole correction) then relaxed it for up to 12 steps, towards 0.12 eV/Å. Atoms tagged 0 stayed where the potentials put them, and those tagged 2 moved as one body. The undoped stacks' and crystalline oxides' values were calculated beforehand in the DFT code, with the same PAW files. A threshold shift is the vacuum step of a blank, which is the same stack with a layer of HfO₂, less this stack's.", "check_against_measurements": "This method missed its check: for six elements, differences between mean shifts were 0.32 V off, where 0.25 was allowed and predicting no change gives 0.44. That supports a large change's direction, and not its size. The other quantities are unchecked. No measured shift was compared for Cs. Measured with Sc alone, in other stacks: −0.05 V for a whole film of its oxide, with fixed charge taken out (Adachi et al., ECS Transactions 11(4), 157, 2007).", "limits": "There is no silicon channel, gate metal or fixed charge, and the layer was put at the interface by hand. The potentials have no explicit long-range electrostatics. PET-MAD's energies favour large dipoles more than r²SCAN's do, so it probably exaggerates differences between layers. The slab's free faces can set its gap. The melt's height is fixed by an assumed volume for each oxide, which the added thickness mostly repeats.", "note": "This is one small glass. Its step scatters from glass to glass by 0.6 to 1.2 V, depending on the layer, so only the mean of many is a prediction. A state's shares are as the DFT code divides it among the atoms, and another division would give other shares.", "zero_of_the_shifts": "The blank only adds HfO₂ to HfO₂, which should shift nothing, yet its vacuum step lies 0.26 ± 0.05 V from that of the stack with no layer, for an unknown cause. So the zero of these shifts is unsure by about that much, and those from the blank were mostly more negative than the measured ones.", "threshold_shift_of_all_cells_V": {"mean": -1.004, "standard_error": 0.094, "cells": 127, "mean_from_the_stack_with_no_layer": -0.738}, "r2SCAN": {"vacuum_step_hafnia_less_silica_eV": -0.311, "slab_gap_eV": 3.935, "highest_filled_state_shares": {"O": 0.93, "Si": 0.0, "Hf": 0.04, "Sc": 0.02, "Cs": 0.01}, "lowest_empty_state_shares": {"O": 0.44, "Si": 0.02, "Hf": 0.44, "Sc": 0.03, "Cs": 0.07}, "threshold_shift_V": -1.366, "largest_force_left_eV_per_angstrom": 0.081, "dopants": {"Cs": {"effective_coordination_number": 6.24, "oxygen_bond_angstrom": 3.111, "share_of_its_oxygens_on_Si": 0.65, "share_of_its_oxygens_on_Hf": 0.39}, "Sc": {"effective_coordination_number": 4.26, "oxygen_bond_angstrom": 2.034, "share_of_its_oxygens_on_Si": 0.56, "share_of_its_oxygens_on_Hf": 0.44}}, "Si_O_Si_bridges": 43, "oxygens_on_one_Si": 10, "O_O_bonds": 0}, "structure_from_the_learned_potentials": {"cell_angstrom": [10.5, 10.5, 30.0], "elements": "O O O O Si O O Si Si Si O O Si O O O O Si Si O O O O O Si Si O Si O O O O O Si Si Si O Si Si Si Si O O O O O O Si O O O O O O O O O O Si Si Si O O Si O O Si O O O Si O O O Hf O O Hf O O O Hf O O Hf O Hf Hf O O O O Hf Hf Hf O O O Hf Hf O O O O O O O Hf Hf Hf Hf O O Hf Hf O O O O Hf O O Hf Hf O Hf O Hf O O O Hf O O O O O O Hf O O O O O Sc O O Cs O Cs O Cs Sc O Sc O O O Sc Cs", "tags": "0100101111100111011011101001101010000000011100100110101000010000011011102121121212222122211211122112222222111111122211111211211212121212222212111111111111111111", "positions_angstrom": [[6.782, 2.084, 7.652], [6.458, 4.083, 12.343], [2.41, 1.189, 8.449], [6.141, 0.869, 5.412], [10.441, 6.651, 12.008], [6.708, 7.78, 6.68], [4.835, 8.755, 10.719], [10.29, 2.038, 11.132], [10.2, 4.916, 9.883], [4.65, 9.243, 13.924], [7.938, 6.81, 15.226], [4.824, 8.987, 5.533], [7.979, 6.825, 7.099], [4.046, 4.07, 13.152], [4.8, 6.396, 9.457], [9.5, 7.701, 11.082], [10.348, 5.186, 8.334], [2.292, 0.512, 9.937], [8.413, 7.073, 10.005], [9.706, 1.882, 8.055], [1.234, 1.286, 10.924], [5.917, 8.213, 14.021], [8.668, 5.454, 10.174], [5.014, 4.557, 7.849], [4.996, 10.324, 11.098], [10.426, 5.354, 6.718], [1.465, 5.712, 6.267], [6.371, 7.174, 15.211], [2.02, 9.448, 9.554], [2.702, 5.34, 8.544], [10.335, 3.374, 10.234], [10.083, 3.88, 6.162], [4.309, 9.7, 15.452], [9.359, 0.531, 8.889], [7.016, 2.098, 6.039], [4.957, 0.007, 6.14], [5.346, 5.989, 5.59], [6.513, 0.741, 8.509], [1.21, 9.049, 8.172], [5.143, 7.518, 6.2], [9.977, 2.309, 6.508], [6.976, 7.444, 10.59], [1.105, 9.621, 14.669], [0.703, 5.783, 10.835], [9.336, 6.486, 6.223], [7.905, 10.429, 8.528], [3.608, 0.602, 10.842], [2.366, 6.455, 7.417], [0.948, 1.643, 6.173], [5.228, 10.339, 12.747], [6.047, 0.653, 10.118], [7.331, 5.355, 7.288], [0.926, 7.524, 12.935], [8.602, 1.874, 5.699], [4.328, 4.032, 10.496], [1.222, 7.476, 7.963], [6.362, 3.542, 5.639], [3.753, 7.246, 7.063], [2.174, 0.802, 6.853], [5.373, 7.231, 10.691], [5.979, 4.816, 6.569], [10.334, 9.829, 8.448], [5.356, 10.391, 7.738], [4.13, 4.898, 9.165], [1.809, 9.721, 6.825], [5.595, 5.766, 15.158], [4.94, 4.605, 11.944], [3.577, 0.885, 6.033], [9.295, 0.928, 10.451], [4.995, 6.255, 11.935], [1.834, 8.298, 14.07], [8.545, 7.534, 8.418], [7.629, 5.608, 22.761], [0.973, 9.524, 18.369], [2.377, 6.727, 23.058], [6.324, 0.59, 16.882], [2.417, 1.979, 20.826], [9.379, 1.476, 23.059], [0.706, 6.991, 18.845], [7.627, 8.134, 22.569], [9.44, 6.958, 20.895], [4.127, 4.144, 24.158], [4.119, 2.887, 22.575], [5.878, 8.1, 24.521], [2.377, 1.479, 23.059], [2.181, 7.503, 15.435], [5.879, 6.726, 23.053], [4.127, 9.393, 24.156], [2.38, 5.293, 24.588], [0.988, 4.558, 19.613], [6.249, 4.51, 17.601], [0.624, 8.134, 22.572], [7.621, 2.623, 20.42], [5.372, 9.492, 17.366], [4.136, 8.446, 20.266], [5.881, 5.292, 24.582], [0.626, 2.885, 22.577], [6.081, 4.089, 20.44], [4.314, 2.828, 20.5], [5.878, 1.476, 23.058], [9.378, 2.849, 24.53], [2.375, 8.101, 24.527], [5.878, 0.04, 24.584], [2.379, 0.042, 24.586], [4.127, 0.362, 22.766], [7.627, 2.884, 22.574], [5.779, 7.001, 20.921], [0.526, 8.6, 20.142], [9.611, 5.637, 19.201], [2.304, 0.624, 18.845], [5.688, 2.379, 17.47], [9.465, 5.044, 17.342], [3.623, 9.414, 18.298], [0.627, 9.389, 24.156], [7.628, 9.389, 24.155], [9.378, 0.039, 24.586], [3.817, 4.475, 19.408], [2.488, 6.987, 20.917], [9.163, 9.321, 19.96], [2.406, 5.921, 19.332], [5.87, 1.586, 20.976], [7.628, 0.359, 22.768], [7.653, 8.118, 20.393], [5.746, 5.614, 19.202], [9.377, 8.098, 24.524], [0.401, 2.806, 20.448], [9.328, 1.593, 20.979], [7.629, 4.142, 24.154], [9.12, 4.029, 20.26], [9.377, 5.292, 24.584], [7.425, 2.293, 18.535], [0.628, 4.141, 24.161], [6.102, 7.843, 16.674], [5.877, 2.852, 24.526], [4.224, 1.772, 18.75], [0.628, 0.358, 22.766], [0.63, 5.606, 22.768], [2.376, 2.851, 24.531], [9.38, 6.725, 23.054], [4.119, 8.136, 22.572], [0.687, 1.785, 18.856], [4.127, 5.61, 22.767], [7.646, 6.538, 19.057], [5.996, 9.121, 19.455], [2.079, 9.343, 16.555], [3.248, 8.705, 13.286], [4.833, 2.781, 15.764], [9.293, 0.631, 17.084], [9.589, 5.616, 12.902], [1.43, 4.825, 15.546], [9.712, 2.432, 12.571], [8.659, 9.681, 13.248], [5.599, 3.959, 14.471], [4.139, 6.946, 18.841], [7.82, 5.135, 16.326], [2.285, 0.744, 16.873], [7.728, 3.795, 14.809], [2.394, 9.594, 20.502], [8.421, 4.028, 12.982], [2.599, 1.573, 13.946]]}, "structure_after_r2SCAN": {"cell_angstrom": [10.5, 10.5, 30.0], "elements": "O O O O Si O O Si Si Si O O Si O O O O Si Si O O O O O Si Si O Si O O O O O Si Si Si O Si Si Si Si O O O O O O Si O O O O O O O O O O Si Si Si O O Si O O Si O O O Si O O O Hf O O Hf O O O Hf O O Hf O Hf Hf O O O O Hf Hf Hf O O O Hf Hf O O O O O O O Hf Hf Hf Hf O O Hf Hf O O O O Hf O O Hf Hf O Hf O Hf O O O Hf O O O O O O Hf O O O O O Sc O O Cs O Cs O Cs Sc O Sc O O O Sc Cs", "tags": "0100101111100111011011101001101010000000011100100110101000010000011011102121121212222122211211122112222222111111122211111211211212121212222212111111111111111111", "positions_angstrom": [[6.782, 2.084, 7.652], [6.488, 4.212, 12.238], [2.41, 1.189, 8.449], [6.141, 0.869, 5.412], [10.557, 6.711, 11.951], [6.708, 7.78, 6.68], [4.933, 8.828, 10.62], [10.326, 2.05, 11.114], [10.27, 4.932, 9.887], [4.767, 9.363, 13.782], [8.148, 7.042, 14.921], [4.824, 8.987, 5.533], [7.979, 6.825, 7.099], [4.095, 4.217, 13.148], [4.824, 6.41, 9.416], [9.567, 7.726, 11.036], [10.348, 5.186, 8.334], [2.298, 0.497, 9.925], [8.456, 7.072, 10.009], [9.706, 1.882, 8.055], [1.243, 1.254, 10.914], [6.06, 8.375, 13.801], [8.732, 5.452, 10.208], [5.014, 4.557, 7.849], [5.04, 10.393, 11.032], [10.426, 5.354, 6.718], [1.465, 5.712, 6.267], [6.58, 7.384, 14.995], [2.034, 9.434, 9.544], [2.702, 5.34, 8.544], [10.443, 3.389, 10.221], [10.083, 3.88, 6.162], [4.46, 9.837, 15.297], [9.359, 0.531, 8.889], [7.016, 2.098, 6.039], [4.957, 0.007, 6.14], [5.346, 5.989, 5.59], [6.513, 0.741, 8.509], [1.21, 9.049, 8.172], [5.143, 7.518, 6.2], [9.977, 2.309, 6.508], [7.014, 7.414, 10.587], [1.252, 9.747, 14.504], [0.799, 5.836, 10.765], [9.336, 6.486, 6.223], [7.905, 10.429, 8.528], [3.632, 0.627, 10.782], [2.366, 6.455, 7.417], [0.948, 1.643, 6.173], [5.302, 10.489, 12.646], [6.07, 0.762, 10.09], [7.331, 5.355, 7.288], [1.058, 7.597, 12.846], [8.602, 1.874, 5.699], [4.314, 4.061, 10.505], [1.222, 7.476, 7.963], [6.362, 3.542, 5.639], [3.753, 7.246, 7.063], [2.174, 0.802, 6.853], [5.399, 7.279, 10.636], [5.979, 4.816, 6.569], [10.334, 9.829, 8.448], [5.356, 10.391, 7.738], [4.13, 4.898, 9.165], [1.809, 9.721, 6.825], [5.8, 5.989, 14.99], [4.953, 4.71, 11.909], [3.577, 0.885, 6.033], [9.301, 0.964, 10.438], [4.958, 6.353, 11.886], [1.977, 8.406, 13.961], [8.545, 7.534, 8.418], [7.878, 5.974, 22.451], [1.195, 9.858, 18.15], [2.626, 7.093, 22.747], [6.557, 0.794, 16.659], [2.657, 2.326, 20.532], [9.628, 1.842, 22.748], [0.942, 7.346, 18.539], [7.876, 8.5, 22.258], [9.7, 7.301, 20.589], [4.376, 4.51, 23.847], [4.368, 3.253, 22.264], [6.126, 8.466, 24.21], [2.626, 1.844, 22.749], [2.344, 7.646, 15.333], [6.128, 7.092, 22.742], [4.375, 9.759, 23.845], [2.629, 5.659, 24.277], [1.237, 4.922, 19.316], [6.462, 4.76, 17.323], [0.873, 8.5, 22.261], [7.885, 2.967, 20.121], [5.6, 9.71, 17.151], [4.347, 8.763, 20.003], [6.129, 5.658, 24.271], [0.874, 3.25, 22.266], [6.329, 4.421, 20.127], [4.559, 3.182, 20.207], [6.127, 1.842, 22.747], [9.627, 3.215, 24.219], [2.624, 8.466, 24.217], [6.126, 0.406, 24.274], [2.627, 0.408, 24.275], [4.376, 0.727, 22.455], [7.876, 3.25, 22.263], [6.018, 7.319, 20.616], [0.744, 8.917, 19.899], [9.867, 5.976, 18.896], [2.541, 0.952, 18.594], [5.961, 2.596, 17.251], [9.705, 5.341, 17.056], [3.84, 9.722, 18.08], [0.876, 9.755, 23.846], [7.877, 9.754, 23.844], [9.627, 0.405, 24.275], [4.053, 4.824, 19.126], [2.742, 7.304, 20.587], [9.387, 9.65, 19.678], [2.648, 6.275, 18.965], [6.123, 1.943, 20.667], [7.877, 0.725, 22.457], [7.89, 8.435, 20.093], [5.982, 5.932, 18.891], [9.626, 8.463, 24.213], [0.654, 3.166, 20.139], [9.589, 1.948, 20.671], [7.878, 4.508, 23.844], [9.369, 4.379, 19.954], [9.625, 5.657, 24.273], [7.734, 2.594, 18.237], [0.877, 4.507, 23.85], [6.377, 8.075, 16.453], [6.125, 3.218, 24.215], [4.46, 2.071, 18.493], [0.877, 0.724, 22.456], [0.878, 5.972, 22.457], [2.625, 3.217, 24.22], [9.628, 7.091, 22.744], [4.368, 8.502, 22.261], [0.941, 2.14, 18.549], [4.375, 5.976, 22.456], [7.891, 6.849, 18.754], [6.234, 9.43, 19.191], [2.281, 9.565, 16.4], [3.38, 8.788, 13.149], [5.002, 2.91, 15.594], [9.562, 0.885, 16.827], [9.752, 5.647, 12.844], [1.531, 4.945, 15.188], [9.744, 2.476, 12.536], [8.85, 9.756, 13.27], [5.734, 4.147, 14.374], [4.394, 7.285, 18.516], [8.035, 5.378, 16.091], [2.502, 0.98, 16.615], [7.858, 3.955, 14.648], [2.621, 9.93, 20.265], [8.486, 4.126, 12.824], [2.756, 1.703, 13.8]]}, "run_times": ["melt and quench of 2 cells with the learned potential PET-MAD, 64 runs (160 atoms): 2,066 to 4,854 s each on 4 vCPUs (AMD EPYC, Intel Xeon).", "r²SCAN relaxation, 127 runs (160 atoms): 124 to 1,353 s each on 16 vCPUs (AMD EPYC, Intel Xeon).", "HSE06 single point, 4 runs (160 atoms): 469 to 1,361 s each on 16 vCPUs (AMD EPYC, Intel Xeon)."]}